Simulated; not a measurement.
{"formula": "In3AsSe6", "space_group": "P-1", "property": "point defect", "of": {"defect": "N on Se's site", "site": ["Se", "2i", 0.2898, 0.3358, 0.8579]}, "method": {"name": "HSE06 supercell at one k-point, with the atoms held where r²SCAN+rVV10 left them after a search in PBEsol, and corrected for its size", "program": "VASP 6.6.1, with our DFT code for the band gap and the permittivities, and pydefect 0.10.1 for the correction", "known_error": "Only two deep acceptors' levels were checked, which were 0.06 and 0.13 eV deeper than measured; it binds localised holes less deeply than our study in r²SCAN, by up to 2 eV in the widest gaps."}, "notes": ["Charges from +1 to −1 were calculated, in a supercell of 60 atoms whose images lie 12.1 Å apart. There, at one mean-value k-point, away from Γ, VASP relaxed twelve defect structures with PBEsol, and then, with r²SCAN+rVV10, the best at each charge that the defect held. A relaxation stops, often at its first step in the second functional, once it is predicted to gain under 4 meV more in the first or 8 meV in the second, and that gain is counted. One that runs out of steps may have up to 50 meV left. The size correction (after Kumagai and Oba) uses a static permittivity of 13.2 to 18.9 by axis. Of three sites it is on the one that is lowest at a charge of −1, by 0.14 and 0.16 eV in PBEsol. Its other charges were started only there, and on another site its levels may differ. Of the six sites that Se has, only three were calculated.", "Only the nearest neighbours are listed, so longer bonds may be left out."], "caution": "Some of these results are doubtful; see the notes after them.", "structure": {"cell": {"a": 4.043, "b": 11.41, "c": 12.851, "alpha": 108.5, "beta": 92.4, "gamma": 102.27}, "sites": [["In", "2i", 0.0411, 0.1721, 0.1185], ["In", "2i", 0.2369, 0.6769, 0.2775], ["In", "2i", 0.347, 0.6409, 0.6429], ["As", "2i", 0.1261, 0.0899, 0.7663], ["Se", "2i", 0.0459, 0.192, 0.3383], ["Se", "2i", 0.2651, 0.5461, 0.4054], ["Se", "2i", 0.2572, 0.9506, 0.0939], ["Se", "2i", 0.2898, 0.3358, 0.8579], ["Se", "2i", 0.2704, 0.9144, 0.3806], ["Se", "2i", 0.3694, 0.6657, 0.8599]], "relaxed_in": "r²SCAN+rVV10", "starting_structure": "a calculated one from the Alexandria database"}, "values": {"host_band_gap_eV": 1.41, "stable_charges": [1, 0, -1], "further_charges_may_be_stable": true, "transition_levels": [{"charges": "+1/0", "above_valence_band_eV": 0.09, "below_conduction_band_eV": 1.32}, {"charges": "0/-1", "above_valence_band_eV": 0.16, "below_conduction_band_eV": 1.26}]}, "ground_state": {"method": "r²SCAN+rVV10", "program": "our DFT code", "energy_above_hull_meV_per_atom": 35, "magnetic_order": "none"}, "notes_on_the_results": {"notes": ["VASP then ran HSE06 on three of the defect's structures and on the perfect cell, with the atoms held. Those are the states that were stable in r²SCAN or might become so, and the hybrid hasn't tested any other charge. The valence-band top is the perfect cell's highest level, moved by r²SCAN's step from its k-point to the true top, and the gap of 1.4 eV is HSE06's by our DFT code.", "As the Fermi level rises through the gap, the defect's charge goes from +1 to 0, then −1. (+1/0) lies 0.09 eV above the valence-band top and 1.32 eV below the conduction-band bottom. (0/−1) lies 0.16 eV above the valence-band top and 1.26 eV below the conduction-band bottom.", "Counting from the valence-band top, the study from r²SCAN+rVV10's energies, in the same gap, has (0/−1) at 0.28 eV. That study's energy at a charge of 0 isn't plain r²SCAN's, whose self-interaction tends to spread a carrier. The trapped hole's energy is taken from its orbital, as calculated in the same structure without that carrier.", "At a charge of −1, it has 1 As at 1.81 Å and 2 In at 2.14 Å, where Se had 1 As at 2.60 Å and 2 In at 2.64 Å, and lies 0.9 Å off the site. At a charge of 0, with one unpaired electron and 85% of the atoms' spin on one N and one Se, it has 1 As at 1.86 Å and 2 In at 2.17 Å, where Se had 1 As at 2.60 Å and 2 In at 2.64 Å, and lies 0.9 Å off the site. At a charge of +1, it has 1 Se at 1.91 Å and 2 In at 2.18 Å, where Se had 1 As at 2.60 Å and 2 In at 2.64 Å (of which 1 As is now 4.36 Å away), and lies 1.5 Å off the site.", "No starting structure put a second hole into the first one's distortion, so a state with two may lie lower than any here, which would deepen its level or add one.", "The charge 0 is stable by only 0.04 eV, which is within this method's error, so it may not be stable at all. The level (+1/0) lies so near the valence-band top that the charge +1 may not be stable.", "The remaining notes are on the crystal's structure and ground state.", "The crystal's relaxation moved far from the starting structure.", "The crystal's strongest bonds, judged by their lengths, formed layers before its relaxation, and now form a three-dimensional network.", "At its size, the gap in r²SCAN+rVV10 is typically 20 to 40% too narrow, by our tests, and can be under half the real one."]}, "run_times": {"this_property": ["Our DFT code, r²SCAN single point, 2 runs (20 atoms): 23 s (20 k-points) and 40 s (90 k-points) on 4 vCPUs.", "Our DFT code, r²SCAN single point with band energies, 3 runs (20 atoms, 20 k-points): from 16 s (bands at 30 k-points) to 25 s (bands at 75 k-points) on 16 vCPUs, summing to 66 s.", "Our DFT code, r²SCAN single point with band energies, 2 runs (20 atoms): 33 s (48 k-points, bands at 4 k-points) and 1.9 min (20 k-points, bands at 61 k-points) on 4 vCPUs.", "Our DFT code, HSE06 single point with band energies (20 atoms, 24 k-points, bands at 6 k-points): 3.7 min on 32 vCPUs (AMD EPYC).", "Our DFT code, r²SCAN DFPT Γ-point phonons, permittivity and Born charges with their ground state (20 atoms, 32 k-points, further k-points of its own for the field's response): 5.3 min on 16 vCPUs (Intel Xeon).", "pydefect, finite-size charge corrections, 16 runs: 2 to 4 s each on 4 vCPUs, summing to 37 s.", "Its runs, timed or not, include those on the perfect crystal, and the semilocal search for the defect's structures."]}}